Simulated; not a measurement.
{"formula": "Hg2BrF3", "space_group": "C2/m", "property": "orbital make-up of the electronic states", "method": {"name": "r²SCAN+rVV10, with Löwdin's projections of the states", "program": "our DFT code", "known_error": "In our tests on 61 crystals, our DFT code and VASP agreed within 0.05 eV on a centre and 1 point on a share nine times in ten, but another choice of orbitals often changes a share by 10 to 60% of itself, and typically moves a centre by 0.1 eV, or by 0.3 for an early metal's d and 0.7 for a metal's p."}, "notes": ["Our DFT code projects the states on free atoms' orbitals, made orthogonal by Löwdin's method, and our own script averages over energy, so counts and shares are approximate.", "A shell's centre is the mean energy of the middle 80% of its filled states, over all its element's atoms, and its marks are the means around their 10% and 90% points. Its count includes its share of the bonds, so a formally empty shell has one too.", "What a shell has below the lowest energy that is counted, as in the 2s bands of N, O and F, is left out, so its count can be short.", "Energies are from the valence-band top, and states are counted down to −12 eV, or −17 for Hg 5d. A shell may have gaps between its marks, so its centre is a mean and needn't be a level. Weight in a distant band can pull a mark far out, and the centre too.", "The shares of the highest filled and the lowest empty state are means over any states that are degenerate with them. Those within 0.3 eV can differ, since a flatter band nearby can outweigh that state.", "These states are calculated without spin–orbit coupling, which would split Br 4p and Hg 5d.", "The remaining notes are on the crystal's structure and ground state.", "The gap of a halide in r²SCAN+rVV10 is typically 25 to 35% too narrow, by our tests."], "caution": "Some of these results are doubtful; see the notes after them.", "structure": {"cell": {"a": 12.984, "b": 4.03, "c": 8.659, "beta": 110.03}, "sites": [["Hg", "4i", 0.1135, 0, 0.3925], ["Hg", "4i", 0.3495, 0, 0.2052], ["Br", "4i", 0.145, 0, 0.0817], ["F", "4i", 0.0825, 0, 0.6468], ["F", "4i", 0.309, 0, 0.4649], ["F", "4i", 0.478, 0, 0.7494]], "relaxed_in": "r²SCAN+rVV10", "starting_structure": "a calculated one from the Alexandria database"}, "values": {"filled_shells": {"Hg 5d": {"electrons_per_atom": 9.9, "centre_eV": -4.36, "lower_mark_eV": -5.6, "upper_mark_eV": -1.8}, "Br 4p": {"electrons_per_atom": 5.4, "centre_eV": -1.5, "lower_mark_eV": -4.5, "upper_mark_eV": -0.2}, "F 2p": {"electrons_per_atom": 5.7, "centre_eV": -2.64, "lower_mark_eV": -5.3, "upper_mark_eV": -0.9}}, "shares_within_0.3_eV_of_the_valence_band_top_percent": {"Br 4p": 62, "F 2p": 20, "Hg 5d": 16, "the rest": 3}, "shares_within_0.3_eV_of_the_conduction_band_bottom_percent": {"Br 4p": 14, "F 2p": 8, "Hg 5d": 4, "the rest": 74}, "shares_of_the_highest_filled_state_percent": {"Br 4p": 56, "F 2p": 24, "Hg 5d": 17, "the rest": 3}, "shares_of_the_lowest_empty_state_percent": {"Br 4p": 13, "F 2p": 6, "Hg 5d": 5, "the rest": 76}}, "ground_state": {"method": "r²SCAN+rVV10", "program": "our DFT code", "energy_above_hull_meV_per_atom": 15, "magnetic_order": "none"}, "notes_on_the_results": {"notes": ["The rest of the states lies in shells that aren't named, such as most elements' outer s, or in no orbital, as between the atoms. At the conduction-band bottom it is so large that the named shells are a poor description. Most metals' empty p shells aren't projected on, so their neighbours' counts and shares take in part of that weight.", "The remaining notes are on the crystal's structure and ground state.", "The crystal's relaxation began in space group P-1 with 12 atoms in the primitive cell, and ended within 0.03 Å of the higher symmetry of space group C2/m."]}, "run_times": {"this_property": ["Our DFT code, r²SCAN+rVV10 single point with density of states (12 atoms, 84 k-points, 945-point k-mesh for the density of states): 98 s on 16 vCPUs (Intel Xeon)."]}}